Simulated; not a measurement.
{"formula": "CsBaPuBr6", "space_group": "P-31c", "property": "orbital make-up of the electronic states", "method": {"name": "r²SCAN+U (U = 1 eV on Pu), with Löwdin's projections of the states", "program": "dft", "known_error": "We haven't tested it with a U on an f shell, and without a U another choice of orbitals often changes a share by 10 to 60% of itself, and typically moves a centre by 0.1 eV, or by 0.3 for an early metal's d and 0.7 for a metal's p."}, "notes": ["The DFT code projects the states on free atoms' orbitals, made orthogonal by Löwdin's method, and our own script averages over energy, so counts and shares are approximate.", "A shell's centre is the mean energy of the middle 80% of its filled states, over all its element's atoms, and its marks are the means around their 10% and 90% points. Its count includes its share of the bonds, so a formally empty shell has one too.", "Energies are from the valence-band top, and states are counted down to −12 eV, or −17 for Cs 5p, Ba 5p, Pu 6d and Br 4p. A shell may have gaps between its marks, so its centre is a mean and needn't be a level. Weight in a distant band can pull a mark far out, and the centre too.", "The U lowers the filled states of the shell that it acts on and raises the empty ones, so these figures depend on its size.", "In reality the 5f states of Pu are much changed by spin–orbit coupling and by correlation, which are left out, so their figures are only a rough guide.", "The shares of the highest filled and the lowest empty state are means over any states that are degenerate with them. Those within 0.3 eV can differ, since a flatter band nearby can outweigh that state.", "The rest of the states lies in shells that aren't named, such as most elements' outer s, or in no orbital, as between the atoms. Most metals' empty p shells aren't projected on, so their neighbours' counts and shares take in part of that weight.", "The empty d shell of Ba is projected on for the shares, and not for the counts.", "The empty d shell of Cs isn't projected on, so the other atoms' shares take in part of that weight.", "The d shells of Ba and Pu are wide enough to take in part of the neighbours' states, so their weight in the filled states can be too high.", "These states are calculated without spin–orbit coupling, which would split Ba 5p, Br 4p and Cs 5p.", "The remaining notes are on the crystal's structure and ground state.", "With spin–orbit coupling a gap in r²SCAN+U is usually too narrow, so it needn't be nearer the real one than the gap without.", "r²SCAN+U can choose the wrong magnetic order, or give one to a crystal that really has none."], "caution": "The crystal's structure or ground state is in some doubt; see the notes after the results.", "values": {"filled_shells": {"Cs 5p": {"electrons_per_atom": 6.0, "centre_eV": -7.39, "lower_mark_eV": -7.4, "upper_mark_eV": -7.4}, "Ba 5p": {"electrons_per_atom": 6.0, "centre_eV": -12.05, "lower_mark_eV": -12.7, "upper_mark_eV": -12.0}, "Pu 6d": {"electrons_per_atom": 1.9, "centre_eV": null, "lower_mark_eV": null, "upper_mark_eV": -2.0}, "Pu 5f": {"electrons_per_atom": 5.2, "centre_eV": -0.56, "lower_mark_eV": -1.9, "upper_mark_eV": 0.0}, "Br 4p": {"electrons_per_atom": 5.5, "centre_eV": -1.89, "lower_mark_eV": -2.6, "upper_mark_eV": -1.3}}, "shares_within_0.3_eV_of_the_valence_band_top_percent": {"Pu 5f": 89, "Br 4p": 10, "the rest": 1}, "shares_within_0.3_eV_of_the_conduction_band_bottom_percent": {"Pu 5f": 92, "Br 4p": 6, "the rest": 1}, "shares_of_the_highest_filled_state_percent": {"Pu 5f": 99, "Br 4p": 1}, "shares_of_the_lowest_empty_state_percent": {"Pu 5f": 93, "Br 4p": 5, "Ba 5d": 1, "the rest": 1}, "other_spins_edge_below_the_valence_band_top_eV": 1.2, "other_spins_edge_above_the_conduction_band_bottom_eV": 1.7, "top_and_bottom_have_opposite_spins": false}, "structure": {"cell": {"a": 8.125, "c": 14.764}, "sites": [["Cs", "2b", 0, 0, 0], ["Ba", "2c", "1/3", "2/3", 0.25], ["Pu", "2d", "2/3", "1/3", 0.25], ["Br", "12i", 0.0305, 0.3881, 0.6372]], "relaxed_in": "r²SCAN+U (U = 1 eV on Pu)", "starting_structure": "a calculated one from the Alexandria database"}, "ground_state": {"method": "r²SCAN+U", "program": "dft", "energy_above_hull_meV_per_atom": 50, "magnetic_order": "ferromagnetic", "kind_of_order_is_decided_in_this_method": false}, "notes_on_the_results": {"notes": ["Part of Pu 6d lies far down, among the s bands, which pull its lower mark down to −14.2 eV, and can pull its centre too, which comes out at −4.49 eV, so neither is given as a value.", "The highest energy at which Cs 5p holds most of the states is −7.36 eV, and the next band begins 4.20 eV above that. The highest energy at which Ba 5p holds most of the states is −11.96 eV, and the next band begins 4.55 eV above that.", "The remaining notes are on the crystal's structure and ground state.", "The ground state's moments on plutonium are the spins alone, without the orbital moments that spin–orbit coupling brings. The real moments on plutonium, and their order, may be quite different, or they may vanish.", "The magnetic order is undecided, since the lowest states are too close to rank with confidence. The spins lie 8.1 Å or more apart and hardly couple, so they would be paramagnetic at all but the lowest temperatures.", "An order of the f orbitals strains the crystal by up to 0.3% and shifts atoms by up to 0.03 Å, which is averaged out in the structure that is given.", "The electrons with a U may settle in several states, and this is the lowest that a search found in this cell."]}, "run_times": {"this_property": ["r²SCAN+U single point with density of states, 2 runs (18 atoms, 48 k-points, 256-point k-mesh for the density of states, spin-polarised): 5.1 min each on 16 vCPUs (Intel Xeon).", "Of these, the runs added for the analysis of the shells (methods run: r²SCAN+U) used 81 vCPU-minutes.", "Of these, the runs added for the analysis of the band edges (methods run: r²SCAN+U) used 82 vCPU-minutes.", "A calculation may also rest on runs that weren't added for it."]}}